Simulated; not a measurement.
{"material": "amorphous Sb₃₂Te₅₀Se₁₈", "nominal_atomic_percent": {"Sb": 32.0, "Se": 18.0, "Te": 50.0}, "how_its_cells_were_made": "A learned potential (a NEP) cooled 6 melts of about 100 atoms (starting temperature 1200 K) at 0.7 to 2.1 K/ps, under 0.3 GPa, and another, PET-MAD, annealed them. VASP, in r²SCAN+rVV10 without spin, then relaxed each glass's atoms and volume at 0 K. The melts were cooled under a load, which was chosen to bring six trial glasses near their measured densities. So fast a quench leaves more disorder than a real glass has, and the composition may really crystallise or unmix.", "remarks": ["Some of these results are doubtful; see the notes after them."], "cell": "Number 4 of 5. One cell's values scatter about the glass's.", "atoms_in_the_cell": {"Sb": 32, "Se": 18, "Te": 50}, "structure": {"method": "A learned potential's quench, last relaxed in r²SCAN+rVV10 by our DFT code.", "cubic_cell_side_angstrom": 15.037, "positions_angstrom": {"Sb": [[13.88, 3.42, 0.03], [9.25, 6.98, 10.2], [5.4, 11.22, 4.81], [8.76, 3.5, 12.88], [11.64, 12.34, 12.42], [2.32, 7.7, 12.67], [7.96, 0.37, 5.53], [5.62, 11.87, 0.31], [13.09, 10.94, 5.05], [10.58, 14.19, 9.26], [3.36, 4.57, 10.37], [2.4, 8.3, 1.52], [9.51, 11.69, 2.49], [4.34, 4.15, 2.52], [11.07, 5.66, 0.38], [12.67, 8.27, 2.22], [11.82, 7.49, 6.48], [14.77, 14.57, 12.02], [7.72, 12.85, 11.65], [6.23, 7.2, 0.85], [10.47, 3.55, 7.38], [5.22, 7.55, 4.87], [11.89, 3.96, 3.55], [14.66, 11.02, 14.59], [4.01, 14.3, 11.97], [4.12, 8.04, 8.62], [14.01, 3.0, 9.72], [3.94, 14.61, 6.78], [15.02, 13.49, 7.34], [9.37, 9.08, 14.02], [3.44, 3.97, 6.6], [4.01, 15.01, 2.82]], "Se": [[3.74, 9.05, 14.39], [13.25, 13.75, 14.01], [4.49, 6.64, 11.43], [3.09, 13.42, 4.61], [3.58, 5.74, 0.6], [7.21, 8.24, 12.76], [8.57, 8.57, 1.39], [5.49, 13.12, 10.17], [5.06, 8.96, 2.46], [13.08, 10.17, 12.73], [12.85, 13.17, 10.21], [9.54, 2.8, 5.12], [9.63, 11.63, 5.3], [8.81, 5.79, 14.21], [5.71, 14.18, 14.0], [14.69, 12.96, 4.79], [7.11, 9.3, 5.59], [11.28, 3.05, 0.52]], "Te": [[11.06, 4.84, 11.15], [12.96, 1.74, 12.01], [3.21, 9.26, 6.14], [6.49, 13.01, 6.76], [13.81, 10.75, 7.87], [1.61, 0.55, 14.12], [6.89, 5.42, 3.03], [14.52, 0.89, 1.75], [1.37, 1.42, 9.44], [12.35, 11.11, 1.85], [8.77, 11.83, 14.49], [6.68, 12.98, 2.71], [12.78, 5.99, 13.13], [7.78, 2.48, 1.66], [2.61, 5.45, 4.37], [9.62, 0.11, 11.79], [14.29, 5.07, 2.31], [2.18, 3.31, 14.23], [5.58, 5.8, 7.46], [0.36, 8.34, 7.93], [1.86, 11.82, 12.77], [1.04, 4.49, 11.97], [8.03, 1.15, 8.27], [10.47, 7.7, 4.03], [5.33, 1.82, 8.75], [15.0, 8.15, 14.85], [12.45, 1.35, 7.93], [6.3, 3.1, 14.48], [2.49, 12.54, 8.25], [2.88, 12.86, 0.98], [1.77, 1.85, 3.02], [10.57, 13.9, 5.84], [1.67, 9.86, 10.84], [12.9, 4.81, 6.17], [6.57, 9.5, 8.86], [1.23, 1.25, 6.66], [11.52, 8.87, 9.99], [8.64, 0.07, 0.38], [5.44, 1.78, 11.53], [1.65, 10.93, 2.58], [9.29, 6.56, 7.36], [5.22, 1.99, 5.0], [9.34, 11.59, 9.73], [1.52, 5.53, 8.36], [5.99, 10.15, 11.56], [7.57, 4.37, 10.54], [10.5, 14.39, 2.27], [13.04, 1.43, 4.09], [14.63, 8.64, 4.22], [13.49, 6.97, 9.63]]}}, "density": {"method": "The volume that VASP's r²SCAN+rVV10 gave after the learned potential's quench.", "known_error": "It was about 4% under the measured density in 32 chalcogenide glasses and films.", "g_per_cm3": 5.71}, "thermal_conductivity": {"method": "Calculated by the harmonic theory of Allen and Feldman, in r²SCAN+rVV10 without spin, by our plane-wave PAW DFT code. That relaxed the cell's atoms again at its volume, to 0.003 eV/Å, and found its force constants by perturbation theory, at 300 eV and Γ. They were interpolated to 4×4×4 wavevectors. The long-ranged forces of the Born charges are left out in this cell, where the filled and empty levels at that k-point, which may be a defect's, lie within 0.5 eV, and the levels there are smeared by 0.05 eV. A mode's diffusivity sums its couplings to the others by the heat flux, and we gave that sum's delta function a Gaussian's standard deviation of 0.27 meV, which is four spacings of the lower half of the modes. The modes have Bose–Einstein statistics, and the structure is frozen at every temperature. Anharmonicity, the long free paths of sound waves, any electrons' heat and a film's interfaces are left out.", "known_error": "It usually reads low, and it failed its check on changes. For about 35 chalcogenide glasses and films at room temperature, it gave a median of about 0.75 of the measured value, and 0.6 to 1.15 for eight in ten. Most bulk selenides read about 0.7, as did Ge₂Sb₂Te₅, the best-measured film, while one laboratory's films and two Te-rich glasses mostly read high. It followed the changes among bulk Ge–Ga–Se glasses, but among like tellurides it did worse than assuming none. Other temperatures are unchecked, and many such glasses soften or crystallise below 600 K.", "at_300_k_w_per_m_k": 0.162, "along_x_y_and_z_at_300_k_w_per_m_k": [0.154, 0.171, 0.162], "by_temperature_w_per_m_k": {"100 K": 0.153, "150 K": 0.159, "200 K": 0.161, "250 K": 0.162, "300 K": 0.162, "400 K": 0.163, "500 K": 0.163, "600 K": 0.163}}, "notes_on_the_results": {"remarks": ["1 of the 6 melts showed Bragg peaks at first, and ended amorphous only when cooled again, faster.", "1 of the 6 melts ended with crystallites or stacked layers, and is left out."]}, "run_times": ["r²SCAN+rVV10 relaxation, perturbation theory and Allen–Feldman sums in our DFT code (100 atoms): 3,015 s on 16 vCPUs (AMD EPYC)."]}